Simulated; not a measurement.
{"formula": "Bi5FeTi3O15", "space_group": "Cm", "property": "band gap and magnetic moments under pressure", "method": {"name": "r²SCAN+U (U = 2.5 eV on Fe and 1.4 eV on Ti), from cells of slightly less and more volume with the shape and atoms relaxed, at 0 K", "program": "dft", "known_error": "In our tests of r²SCAN on nine mostly stiff crystals without moments, the gap's dE/d ln V was on average 1.0 eV from the measured one and its dE/dP 7 meV per GPa, though a soft crystal's error per GPa can be many times that, and those tests say nothing of a magnet's slopes."}, "notes": ["The slopes leave out spin–orbit coupling, which can change them.", "The remaining notes are on the crystal's structure and ground state.", "In our tests on oxides, the gap in r²SCAN with a U missed measured ones by 0.5 eV on average, and was about as often too wide as too narrow.", "With spin–orbit coupling a gap in r²SCAN+U is usually too narrow, so it needn't be nearer the real one than the gap without.", "r²SCAN+U can choose the wrong magnetic order, or give one to a crystal that really has none."], "caution": "Some of these results are doubtful; see the notes after them.", "values": {"gap_slope_with_pressure_meV_per_GPa": -34.2, "gap_slope_with_log_volume_eV": 2.62, "least_direct_gap_slope_with_log_volume_eV": 0.8, "log_moment_slope_with_log_volume": 0.13, "hydrostatic_bulk_modulus_GPa": 76.7}, "structure": {"cell": {"a": 5.62, "b": 5.491, "c": 20.637, "beta": 97.26}, "sites": [["Bi", "2a", 0, 0, 0], ["Bi", "2a", 0.0663, 0, 0.2295], ["Bi", "2a", 0.1681, 0, 0.4421], ["Bi", "2a", 0.2819, 0, 0.6407], ["Bi", "2a", 0.4236, 0, 0.8773], ["Fe", "2a", 0.6451, 0, 0.5303], ["Ti", "2a", 0.4604, 0, 0.1323], ["Ti", "2a", 0.5546, 0, 0.3319], ["Ti", "2a", 0.7585, 0, 0.7373], ["O", "2a", 0.3906, 0, 0.0446], ["O", "2a", 0.4552, 0, 0.237], ["O", "2a", 0.5458, 0, 0.426], ["O", "2a", 0.6546, 0, 0.6253], ["O", "2a", 0.7815, 0, 0.8222], ["O", "4b", 0.1579, 0.2483, 0.9357], ["O", "4b", 0.1795, 0.2408, 0.1475], ["O", "4b", 0.2561, 0.2399, 0.3297], ["O", "4b", 0.359, 0.2357, 0.5198], ["O", "4b", 0.4683, 0.2401, 0.7181]], "relaxed_in": "r²SCAN+U (U = 2.5 eV on Fe and 1.4 eV on Ti)", "starting_structure": "a calculated one from the Alexandria database"}, "ground_state": {"method": "r²SCAN+U", "program": "dft", "energy_above_hull_meV_per_atom": 24, "band_gap_eV": 2.63, "band_gap_with_spin_orbit_eV": 2.33, "magnetic_order": "antiferromagnetic"}, "notes_on_the_results": {"notes": ["With 2% less and more volume (steps of 0.02 in ln V), and the shape and atoms relaxed, in the same magnetic order, the pressure changes by +1.64 and −1.43 GPa, which is a bulk modulus of 76.7 GPa. Each 1% of volume changes a by 0.42%, b by 0.24% and c by 0.33%, and the angles too.", "The r²SCAN+U gap changes by −51 meV when squeezed and by +54 meV when stretched, so dE/d ln V is 2.62 eV and dE/dP is −34.2 meV per GPa.", "The least direct gap changes by −18 meV when squeezed and by +14 meV when stretched, so its dE/d ln V is 0.80 eV and its dE/dP is −10.4 meV per GPa.", "The integral of the spin density's size, which is 0.19 μB per atom, changes by −0.25% when squeezed and by +0.25% when stretched, so d ln m/d ln V is 0.13.", "Its elastic constants didn't settle whether the structure is mechanically stable, and these results are for it with its symmetry kept.", "A slope of under 1 eV in the volume is within the method's error, so even its sign is unsure.", "The remaining notes are on the crystal's structure and ground state.", "Another structure of this formula, one from the Materials Project in space group P2_1, lies 14 meV per atom below the crystal.", "The ground state's band edges weren't searched for again with spin–orbit coupling, so its gap with that may be too wide."]}, "run_times": {"this_property": ["r²SCAN+U relaxation in a fixed cell, 7 runs (48 atoms, 64 k-points, spin-polarised): from 4.3 min (5 steps) to 16 min (10 steps) on 16 vCPUs, summing to 62 min.", "r²SCAN+U single point with band energies, 3 runs (48 atoms, 64 k-points, bands at 25 k-points, spin-polarised): 81 s to 1.8 min each on 16 vCPUs (AMD EPYC), summing to 4.6 min.", "Together these used 18 vCPU-hours."]}}